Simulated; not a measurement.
{"formula": "K2Pt", "space_group": "Fm-3m", "property": "infrared spectrum", "method": {"name": "r²SCAN, from the harmonic vibrations at Γ and the Born charges", "program": "dft", "known_error": "In our tests of r²SCAN on 200 measured infrared and Raman lines of 41 crystals, half of the frequencies were within 1.6% and nine in ten within 7%, soft ones worst, but no intensity was compared with a measurement."}, "notes": ["By symmetry, the optical modes are T2g, seen in Raman spectra alone; and T1u, seen in infrared spectra alone.", "The lines are at their harmonic, transverse frequencies. Stability away from Γ wasn't calculated. Intensities are areas, averaged over directions and for a mole of the formula as it's written. A relative one has the largest as 100, and is null where symmetry forbids the line. Only the main shares of the kinetic energy are given.", "The values leave out spin–orbit coupling.", "The remaining notes are on the crystal's structure and ground state.", "In an intermetallic compound, boride, carbide or silicide of a transition metal, the gap in r²SCAN can be too wide as well as too narrow.", "With spin–orbit coupling a gap in r²SCAN is usually too narrow, so it needn't be nearer the real one than the gap without."], "values": {"infrared_active_lines": 1, "strongest_line_cm-1": 95, "its_intensity_km_per_mol": 178, "total_intensity_km_per_mol": 178, "highest_polar_longitudinal_frequency_cm-1": 122, "lines": [{"frequency_cm-1": 95, "symmetry": "T1u", "relative_intensity": 100, "raman_active": false, "kinetic_energy": "K 71%, Pt 29%"}, {"frequency_cm-1": 119, "symmetry": "T2g", "relative_intensity": null, "raman_active": true, "kinetic_energy": "K 100%"}]}, "structure": {"cell": {"a": 7.547}, "sites": [["K", "8c", 0.25, 0.25, 0.25], ["Pt", "4a", 0, 0, 0]], "relaxed_in": "r²SCAN", "starting_structure": "a calculated one from the Materials Project"}, "ground_state": {"method": "r²SCAN", "program": "dft", "energy_above_hull_meV_per_atom": 139, "magnetic_order": "none"}, "notes_on_the_results": {"notes": ["The Born charges, as means over directions and each element's atoms, are 0.92 for K and −1.84 for Pt. A flat surface's strongest phonon polariton, at which the permittivity is −1, lies at 118 cm⁻¹.", "The remaining notes are on the crystal's structure and ground state.", "An estimate puts this formula's other structure higher. It rests on a stored DFT result in the DFT code's r²SCAN+rVV10, shifted by a fit to the scale of the DFT code's r²SCAN. Only the shift depends on a structure that a learned potential relaxed."]}, "run_times": {"this_property": ["r²SCAN DFPT Γ-point phonons, permittivity and Born charges with their ground state (3 atoms, 5×5×5 k-mesh, further k-points of its own for the field's response): 21 s on 4 vCPUs (Intel Xeon)."]}}